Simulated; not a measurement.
{"formula": "CsCoF3", "space_group": "C2/m", "property": "electronic permittivity and Born charges", "method": {"name": "HSE06 perturbation theory, with the ions held, on the structure from r²SCAN+U (U = 2.3 eV on Co), in its magnetic order", "program": "dft", "known_error": "In our tests of HSE06 on 15 magnetic insulators, beside four in which it gave no value or didn't finish, the electronic permittivity was typically 6% from the measured one, and no crystal's mean error was much over 10%, except in two compounds of Eu, whose values were 20 and 51% too high."}, "notes": ["The indices and the reflectance, at normal incidence, hold well below the gap and above the vibrations, and the polarisability is by Clausius and Mossotti's relation. A single permittivity is a mean over directions, and the single index and the reflectance follow from the mean electronic permittivity. The principal indices are listed lowest first, and the birefringence is their spread.", "Tensors have x along a and y in the plane of a and b, and a Born tensor is that of the atom at its site's listed position, with a row for each direction of the field. An element's sites are numbered in the structure's order.", "The structure's stability wasn't tested in HSE06.", "The remaining notes are on the crystal's structure and ground state.", "In our tests on five chlorides and bromides, the gap in r²SCAN with a U was up to 1.5 eV too narrow. We have tested no fluoride, whose gap may be several eV too narrow.", "r²SCAN+U can choose the wrong magnetic order, or give one to a crystal that really has none.", "With a U, an order of the d orbitals can distort a crystal far more than it really does."], "values": {"electronic_permittivity": 2.39, "refractive_index": 1.55, "principal_refractive_indices": [1.539, 1.54, 1.556], "birefringence": 0.017, "reflectance_below_the_gap": 0.046, "electronic_polarisability_Å3_per_formula_unit": 6.29, "electronic_permittivity_tensor": [[2.37, 0, 0], [0, 2.37, 0], [0, 0, 2.42]], "born_charges_e": [{"site": "Cs1", "mean": 1.39, "tensor": [[1.42, 0, 0], [0, 1.42, 0], [0, 0, 1.32]]}, {"site": "Cs2", "mean": 1.37, "tensor": [[1.41, 0, 0], [0, 1.42, 0], [0, 0, 1.27]]}, {"site": "Co1", "mean": 2.0, "tensor": [[1.87, 0, -0.03], [0, 1.84, 0], [-0.06, 0, 2.29]]}, {"site": "Co2", "mean": 2.28, "tensor": [[2.15, 0, -0.01], [0, 2.14, 0], [0, 0, 2.53]]}, {"site": "F1", "mean": -1.23, "tensor": [[-1.64, 0, 0.38], [0, -0.92, 0], [0.41, 0, -1.14]]}, {"site": "F2", "mean": -1.23, "tensor": [[-1.1, 0.31, -0.19], [0.31, -1.45, 0.33], [-0.2, 0.35, -1.14]]}, {"site": "F3", "mean": -1.16, "tensor": [[-1.25, 0, -0.03], [0, -0.93, 0], [-0.01, 0, -1.31]]}, {"site": "F4", "mean": -1.16, "tensor": [[-1.02, 0.13, 0.03], [0.12, -1.17, -0.05], [0.02, -0.03, -1.3]]}]}, "structure": {"cell": {"a": 10.745, "b": 6.199, "c": 8.303, "beta": 115.33}, "sites": [["Cs", "2a", 0, 0, 0], ["Cs", "4i", 0.2129, 0, 0.64], ["Co", "2d", 0, 0.5, 0.5], ["Co", "4i", 0.3774, 0, 0.1335], ["F", "2b", 0, 0.5, 0], ["F", "4e", 0.25, 0.25, 0], ["F", "4i", 0.2964, 0, 0.3203], ["F", "8j", 0.0114, 0.2841, 0.3215]], "relaxed_in": "r²SCAN+U (U = 2.3 eV on Co)", "starting_structure": "a measured one from the Crystallography Open Database"}, "ground_state": {"method": "r²SCAN+U", "program": "dft", "energy_above_hull_meV_per_atom": 0, "magnetic_order": "antiferromagnetic"}, "notes_on_the_results": {"notes": ["The remaining notes are on the crystal's structure and ground state.", "The crystal's structure is within 0.1 Å of space group R-3m.", "The crystal's relaxation began in space group R-3m with 15 atoms in the primitive cell, and didn't keep that symmetry."]}, "run_times": {"this_property": ["HSE06 single point (30 atoms, 9 k-points, spin-polarised): 6.6 min on 16 vCPUs (AMD EPYC).", "HSE06 DFPT permittivity and Born charges with their ground state (30 atoms, 9 k-points, further k-points of its own for the field's response, spin-polarised): 5.3 min on 32 vCPUs (AMD EPYC).", "Together these used 4.6 vCPU-hours."]}}